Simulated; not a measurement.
{"formula": "KPa(AsO4)2", "space_group": "P-3m1", "property": "spin–orbit splittings at the band edges", "method": {"name": "r²SCAN with spin–orbit coupling", "program": "dft", "known_error": "In our tests on 11 semiconductors with no atom heavier than tellurium, r²SCAN's split-off energies were typically 5% under the measured ones (in Carrier and Wei, arXiv:cond-mat/0403409), while its gaps are usually too narrow, and its spin splittings have had only one test against measurement (Sakano et al., arXiv:1205.3005)."}, "notes": ["The bands, and so the gap, were made self-consistent with spin–orbit coupling, with no atom moved.", "The crystal has an inversion, which with time reversal keeps every level twofold, so no band's spins are split.", "The remaining notes are on the crystal's structure and ground state.", "Few compounds of Pa have been made, so a missing competing phase is likelier than usual.", "Where empty 5f levels set the gap, that in r²SCAN can be far narrower than a hybrid functional's, and we haven't tested it against measurement.", "With spin–orbit coupling a gap in r²SCAN is usually too narrow, so it needn't be nearer the real one than the gap without."], "structure": {"cell": {"a": 5.655, "c": 7.505}, "sites": [["K", "1a", 0, 0, 0], ["Pa", "1b", 0, 0, 0.5], ["As", "2d", "1/3", "2/3", 0.2303], ["O", "2d", "1/3", "2/3", 0.0138], ["O", "6i", 0.1741, 0.8259, 0.3246]], "relaxed_in": "r²SCAN", "starting_structure": "a calculated one from the Alexandria database"}, "values": {"r²SCAN_gap_without_the_coupling_eV": 2.91, "r²SCAN_gap_with_the_coupling_eV": 2.8, "valence_top_at": "Γ", "conduction_bottom_at": "A", "valence_spin_splitting_meV": 0, "valence_spin_splitting_coefficient_α_eV_Å": 0, "conduction_spin_splitting_meV": 0, "conduction_spin_splitting_coefficient_α_eV_Å": 0}, "ground_state": {"method": "r²SCAN", "program": "dft", "energy_above_hull_meV_per_atom": 19, "magnetic_order": "none"}, "notes_on_the_results": {"notes": ["Without the coupling, neither edge is a threefold level that lies clear of the other bands, so no split-off energy is given."]}, "run_times": {"this_property": ["r²SCAN+SOC single point with band energies (12 atoms, 48 k-points, with a search for the band edges over many further k-points): 5 s on 16 vCPUs (Intel Xeon)."]}}